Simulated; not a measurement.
{"material": "amorphous La₀.₇Nb₀.₃O₁.₈ on GaN", "family": "amorphous insulators on GaN and silicon carbide", "design": {"channel": "GaN", "host": "La", "guest": "Nb", "share": 0.3, "nitrogen": 0}, "what": "one periodic stack of amorphous La₀.₇Nb₀.₃O₁.₈ and GaN(0001), with two interfaces", "formula": "Ga120La25Nb11H18N120O74", "method": "Quenched from the melt with the learned potential PET-MAD, and partly relaxed in r²SCAN with the channel's inner planes held. The barriers use this stack's line-up, HSE06 edges for the channel, and dielectric-dependent PBE0 edges for the vibrating glass. The channel is two mirrored halves, whose backs are capped with hydrogen and face each other across a gap.", "check_against_measurements": {"summary": "Barriers for holes were compared with 18 photoemission values from three groups, mostly of simple oxides on GaN. A change of insulator within one group's values was 0.63 eV off, against 1.03 eV for predicting no change, but among the metal oxides alone it was hardly better than predicting no change. Barriers for electrons failed the same check (1.6 eV off, no better than no change), and oxynitrides, the interface's own dipole and the other properties are unchecked.", "properties": {"barrier for holes": {"bar": "missed, with an error in a change of 0.63 eV, where 0.5 was allowed and predicting no change gives 1.03", "least_change_taken_as_resolved": "0.65 eV"}}, "failed": {"barrier for electrons": "an error in a change of 1.63 eV, against a bar of 0.50 and 1.60 for predicting no change"}}, "known_limit": "Against 12 measured cases on GaN and SiC, ten of this method's conduction edges were within about 0.8 eV, as often high as low. MgO's was about 3 eV too low, and that of an oxide of Al and Ti 1.5 eV too high. So a change in the barrier for electrons between insulators was no better than predicting none.", "caveats": ["By our own rule, a cell is partly crystallised if its cations' strongest Bragg peak is over half a perfect crystal's. Glassy ones have 0.15 to 0.4 of it, and some lie between.", "The hybrid's gaps of these glasses can miss those of real films by about 2 eV either way. Silica's is 9.9 eV against a measured 8.9 (Afanas'ev and Stesmans, 2000), and MgO's barriers on GaN are 2.3 eV for holes and 0.1 for electrons, against a measured 1.2 and 2.8 (Supardan and colleagues, 2019)."], "against_photoemission": "This very pair wasn't compared. In the check's La₂O₃ on GaN, the barrier for holes is 0.97 eV below one group's measured value. This design may miss by another amount.", "quench_ps": 13.8, "partly_crystallised": false, "strongest_bragg_peak_of_the_cations": 0.342, "barriers_ev": {"electrons": 1.489, "holes": 0.736}, "r2scan_gap_at_one_k_point_ev": 1.762, "largest_force_left_ev_angstrom": 0.358, "structure_from_learned_potential": {"lattice_angstrom": [[9.567, 5.524, 0.0], [-9.567, 5.524, 0.0], [0.0, 0.0, 47.224]], "sites_fractional": [["Ga", 0.0004, 0.5001, 0.5864], ["Ga", 0.1671, 0.8321, 0.5957], ["Ga", 0.0005, 0.9993, 0.5965], ["Ga", 0.1674, 0.3339, 0.5921], ["Ga", 0.3315, 0.6593, 0.5916], ["Ga", 0.3323, 0.1662, 0.5866], ["Ga", 0.5, 0.502, 0.5931], ["Ga", 0.6615, 0.8344, 0.5949], ["Ga", 0.4997, 0.0012, 0.5947], ["Ga", 0.6703, 0.3333, 0.5956], ["Ga", 0.8325, 0.668, 0.5959], ["Ga", 0.8359, 0.1648, 0.5964], ["N", 0.1668, 0.6673, 0.5796], ["N", 0.3318, 0.9987, 0.5803], ["N", 0.1645, 0.1647, 0.5797], ["N", 0.3337, 0.4958, 0.5781], ["N", 0.4946, 0.8329, 0.58], ["N", 0.5034, 0.3335, 0.5813], ["N", 0.6677, 0.6683, 0.5811], ["N", 0.8341, 0.999, 0.5816], ["N", 0.6696, 0.1675, 0.5816], ["N", 0.8327, 0.5016, 0.5808], ["N", 0.0001, 0.8321, 0.5819], ["N", 0.9986, 0.3318, 0.5801], ["Ga", 0.1683, 0.6686, 0.538], ["Ga", 0.3334, 0.9979, 0.5385], ["Ga", 0.1643, 0.1655, 0.5381], ["Ga", 0.3337, 0.4996, 0.5379], ["Ga", 0.5002, 0.8338, 0.539], ["Ga", 0.5022, 0.335, 0.5386], ["Ga", 0.6675, 0.668, 0.5395], ["Ga", 0.8334, 0.9996, 0.54], ["Ga", 0.6675, 0.1666, 0.5399], ["Ga", 0.8315, 0.5008, 0.5386], ["Ga", 0.9999, 0.8333, 0.5402], ["Ga", 0.999, 0.331, 0.5382], ["N", 0.0, 0.5, 0.5256], ["N", 0.1667, 0.8333, 0.5256], ["N", 0.0, 0.0, 0.5256], ["N", 0.1667, 0.3333, 0.5256], ["N", 0.3333, 0.6667, 0.5256], ["N", 0.3333, 0.1667, 0.5256], ["N", 0.5, 0.5, 0.5256], ["N", 0.6667, 0.8333, 0.5256], ["N", 0.5, 0.0, 0.5256], ["N", 0.6667, 0.3333, 0.5256], ["N", 0.8333, 0.6667, 0.5256], ["N", 0.8333, 0.1667, 0.5256], ["Ga", 0.0, 0.5, 0.4841], ["Ga", 0.1667, 0.8333, 0.4841], ["Ga", 0.0, 0.0, 0.4841], ["Ga", 0.1667, 0.3333, 0.4841], ["Ga", 0.3333, 0.6667, 0.4841], ["Ga", 0.3333, 0.1667, 0.4841], ["Ga", 0.5, 0.5, 0.4841], ["Ga", 0.6667, 0.8333, 0.4841], ["Ga", 0.5, 0.0, 0.4841], ["Ga", 0.6667, 0.3333, 0.4841], ["Ga", 0.8333, 0.6667, 0.4841], ["Ga", 0.8333, 0.1667, 0.4841], ["N", 0.1667, 0.6667, 0.4706], ["N", 0.3333, 1.0, 0.4706], ["N", 0.1667, 0.1667, 0.4706], ["N", 0.3333, 0.5, 0.4706], ["N", 0.5, 0.8333, 0.4706], ["N", 0.5, 0.3333, 0.4706], ["N", 0.6667, 0.6667, 0.4706], ["N", 0.8333, 1.0, 0.4706], ["N", 0.6667, 0.1667, 0.4706], ["N", 0.8333, 0.5, 0.4706], ["N", 0.0, 0.8333, 0.4706], ["N", 1.0, 0.3333, 0.4706], ["Ga", 0.1667, 0.6667, 0.4291], ["Ga", 0.3333, 1.0, 0.4291], ["Ga", 0.1667, 0.1667, 0.4291], ["Ga", 0.3333, 0.5, 0.4291], ["Ga", 0.5, 0.8333, 0.4291], ["Ga", 0.5, 0.3333, 0.4291], ["Ga", 0.6667, 0.6667, 0.4291], ["Ga", 0.8333, 1.0, 0.4291], ["Ga", 0.6667, 0.1667, 0.4291], ["Ga", 0.8333, 0.5, 0.4291], ["Ga", 0.0, 0.8333, 0.4291], ["Ga", 1.0, 0.3333, 0.4291], ["N", 0.0, 0.5, 0.4156], ["N", 0.1667, 0.8333, 0.4156], ["N", 0.0, 0.0, 0.4156], ["N", 0.1667, 0.3333, 0.4156], ["N", 0.3333, 0.6667, 0.4156], ["N", 0.3333, 0.1667, 0.4156], ["N", 0.5, 0.5, 0.4156], ["N", 0.6667, 0.8333, 0.4156], ["N", 0.5, 0.0, 0.4156], ["N", 0.6667, 0.3333, 0.4156], ["N", 0.8333, 0.6667, 0.4156], ["N", 0.8333, 0.1667, 0.4156], ["Ga", 0.0, 0.5, 0.3742], ["Ga", 0.1667, 0.8333, 0.3742], ["Ga", 0.0, 0.0, 0.3742], ["Ga", 0.1667, 0.3333, 0.3742], ["Ga", 0.3333, 0.6667, 0.3742], ["Ga", 0.3333, 0.1667, 0.3742], ["Ga", 0.5, 0.5, 0.3742], ["Ga", 0.6667, 0.8333, 0.3742], ["Ga", 0.5, 0.0, 0.3742], ["Ga", 0.6667, 0.3333, 0.3742], ["Ga", 0.8333, 0.6667, 0.3742], ["Ga", 0.8333, 0.1667, 0.3742], ["N", 0.1667, 0.6667, 0.3606], ["N", 0.3333, 1.0, 0.3606], ["N", 0.1667, 0.1667, 0.3606], ["N", 0.3333, 0.5, 0.3606], ["N", 0.5, 0.8333, 0.3606], ["N", 0.5, 0.3333, 0.3606], ["N", 0.6667, 0.6667, 0.3606], ["N", 0.8333, 1.0, 0.3606], ["N", 0.6667, 0.1667, 0.3606], ["N", 0.8333, 0.5, 0.3606], ["N", 0.0, 0.8333, 0.3606], ["N", 1.0, 0.3333, 0.3606], ["H", 0.3333, 1.0, 0.339], ["H", 0.1667, 0.1667, 0.339], ["H", 0.3333, 0.5, 0.339], ["H", 0.5, 0.8333, 0.339], ["H", 0.6667, 0.6667, 0.339], ["H", 0.6667, 0.1667, 0.339], ["H", 0.8333, 0.5, 0.339], ["H", 0.0, 0.8333, 0.339], ["H", 1.0, 0.3333, 0.339], ["Ga", 0.003, 0.5033, 0.9988], ["Ga", 0.1663, 0.8395, 0.0015], ["Ga", 0.9941, 0.9994, 0.9989], ["Ga", 0.1715, 0.3358, 0.9989], ["Ga", 0.3334, 0.6684, 1.0], ["Ga", 0.3351, 0.1754, 0.0016], ["Ga", 0.5098, 0.5102, 0.9983], ["Ga", 0.6641, 0.8388, 0.0031], ["Ga", 0.4971, 0.0095, 0.9999], ["Ga", 0.6675, 0.3356, 0.0008], ["Ga", 0.8363, 0.6671, 0.9998], ["Ga", 0.8266, 0.1642, 0.9995], ["N", 0.1668, 0.6701, 0.0131], ["N", 0.3312, 0.0063, 0.014], ["N", 0.1636, 0.1663, 0.013], ["N", 0.3377, 0.5036, 0.0125], ["N", 0.4937, 0.8389, 0.0136], ["N", 0.503, 0.3411, 0.0137], ["N", 0.6724, 0.6733, 0.014], ["N", 0.8339, 0.0044, 0.0144], ["N", 0.6648, 0.1692, 0.0142], ["N", 0.8362, 0.5005, 0.0132], ["N", 0.9992, 0.8361, 0.0134], ["N", 0.0008, 0.3345, 0.0116], ["Ga", 0.1665, 0.6666, 0.0549], ["Ga", 0.3335, 0.0008, 0.0554], ["Ga", 0.1656, 0.1663, 0.0547], ["Ga", 0.3343, 0.5003, 0.0544], ["Ga", 0.4986, 0.8341, 0.0551], ["Ga", 0.5008, 0.335, 0.0551], ["Ga", 0.6674, 0.6668, 0.0551], ["Ga", 0.8343, 0.0012, 0.0553], ["Ga", 0.6667, 0.1668, 0.0553], ["Ga", 0.8341, 0.5001, 0.0548], ["Ga", 0.9994, 0.8339, 0.055], ["Ga", 0.0001, 0.3334, 0.0541], ["N", 0.0, 0.5, 0.0685], ["N", 0.1667, 0.8333, 0.0685], ["N", 0.0, 0.0, 0.0685], ["N", 0.1667, 0.3333, 0.0685], ["N", 0.3333, 0.6667, 0.0685], ["N", 0.3333, 0.1667, 0.0685], ["N", 0.5, 0.5, 0.0685], ["N", 0.6667, 0.8333, 0.0685], ["N", 0.5, 0.0, 0.0685], ["N", 0.6667, 0.3333, 0.0685], ["N", 0.8333, 0.6667, 0.0685], ["N", 0.8333, 0.1667, 0.0685], ["Ga", 0.0, 0.5, 0.11], ["Ga", 0.1667, 0.8333, 0.11], ["Ga", 0.0, 0.0, 0.11], ["Ga", 0.1667, 0.3333, 0.11], ["Ga", 0.3333, 0.6667, 0.11], ["Ga", 0.3333, 0.1667, 0.11], ["Ga", 0.5, 0.5, 0.11], ["Ga", 0.6667, 0.8333, 0.11], ["Ga", 0.5, 0.0, 0.11], ["Ga", 0.6667, 0.3333, 0.11], ["Ga", 0.8333, 0.6667, 0.11], ["Ga", 0.8333, 0.1667, 0.11], ["N", 0.1667, 0.6667, 0.1235], ["N", 0.3333, 1.0, 0.1235], ["N", 0.1667, 0.1667, 0.1235], ["N", 0.3333, 0.5, 0.1235], ["N", 0.5, 0.8333, 0.1235], ["N", 0.5, 0.3333, 0.1235], ["N", 0.6667, 0.6667, 0.1235], ["N", 0.8333, 1.0, 0.1235], ["N", 0.6667, 0.1667, 0.1235], ["N", 0.8333, 0.5, 0.1235], ["N", 0.0, 0.8333, 0.1235], ["N", 1.0, 0.3333, 0.1235], ["Ga", 0.1667, 0.6667, 0.165], ["Ga", 0.3333, 1.0, 0.165], ["Ga", 0.1667, 0.1667, 0.165], ["Ga", 0.3333, 0.5, 0.165], ["Ga", 0.5, 0.8333, 0.165], ["Ga", 0.5, 0.3333, 0.165], ["Ga", 0.6667, 0.6667, 0.165], ["Ga", 0.8333, 1.0, 0.165], ["Ga", 0.6667, 0.1667, 0.165], ["Ga", 0.8333, 0.5, 0.165], ["Ga", 0.0, 0.8333, 0.165], ["Ga", 1.0, 0.3333, 0.165], ["N", 0.0, 0.5, 0.1785], ["N", 0.1667, 0.8333, 0.1785], ["N", 0.0, 0.0, 0.1785], ["N", 0.1667, 0.3333, 0.1785], ["N", 0.3333, 0.6667, 0.1785], ["N", 0.3333, 0.1667, 0.1785], ["N", 0.5, 0.5, 0.1785], ["N", 0.6667, 0.8333, 0.1785], ["N", 0.5, 0.0, 0.1785], ["N", 0.6667, 0.3333, 0.1785], ["N", 0.8333, 0.6667, 0.1785], ["N", 0.8333, 0.1667, 0.1785], ["Ga", 0.0, 0.5, 0.22], ["Ga", 0.1667, 0.8333, 0.22], ["Ga", 0.0, 0.0, 0.22], ["Ga", 0.1667, 0.3333, 0.22], ["Ga", 0.3333, 0.6667, 0.22], ["Ga", 0.3333, 0.1667, 0.22], ["Ga", 0.5, 0.5, 0.22], ["Ga", 0.6667, 0.8333, 0.22], ["Ga", 0.5, 0.0, 0.22], ["Ga", 0.6667, 0.3333, 0.22], ["Ga", 0.8333, 0.6667, 0.22], ["Ga", 0.8333, 0.1667, 0.22], ["N", 0.1667, 0.6667, 0.2335], ["N", 0.3333, 1.0, 0.2335], ["N", 0.1667, 0.1667, 0.2335], ["N", 0.3333, 0.5, 0.2335], ["N", 0.5, 0.8333, 0.2335], ["N", 0.5, 0.3333, 0.2335], ["N", 0.6667, 0.6667, 0.2335], ["N", 0.8333, 1.0, 0.2335], ["N", 0.6667, 0.1667, 0.2335], ["N", 0.8333, 0.5, 0.2335], ["N", 0.0, 0.8333, 0.2335], ["N", 1.0, 0.3333, 0.2335], ["H", 0.3333, 1.0, 0.2551], ["H", 0.1667, 0.1667, 0.2551], ["H", 0.3333, 0.5, 0.2551], ["H", 0.5, 0.8333, 0.2551], ["H", 0.6667, 0.6667, 0.2551], ["H", 0.6667, 0.1667, 0.2551], ["H", 0.8333, 0.5, 0.2551], ["H", 0.0, 0.8333, 0.2551], ["H", 1.0, 0.3333, 0.2551], ["O", 0.4695, 0.1237, 0.8129], ["O", 0.3391, 0.6884, 0.7365], ["O", 0.8167, 0.0312, 0.9074], ["La", 0.6188, 0.0348, 0.8056], ["Nb", 0.3225, 0.4621, 0.6541], ["Nb", 0.7674, 0.2822, 0.7275], ["O", 0.4478, 0.9279, 0.771], ["O", 0.1793, 0.0182, 0.7056], ["La", 0.4151, 0.3174, 0.7954], ["La", 0.774, 0.9644, 0.7288], ["Nb", 0.7662, 0.5006, 0.665], ["O", 0.3897, 0.3101, 0.8448], ["O", 0.3523, 0.2077, 0.9616], ["O", 0.1557, 0.6538, 0.7916], ["O", 0.1484, 0.4578, 0.6777], ["O", 0.8765, 0.1572, 0.8524], ["O", 0.3388, 0.0865, 0.9117], ["O", 0.6964, 0.3576, 0.6343], ["O", 0.7887, 0.1781, 0.758], ["La", 0.4266, 0.1369, 0.8639], ["La", 0.0446, 0.7847, 0.8752], ["O", 0.1727, 0.2997, 0.903], ["O", 0.4779, 0.4961, 0.6316], ["La", 0.6768, 0.1406, 0.6644], ["La", 0.2059, 0.3578, 0.8556], ["La", 0.4476, 0.4384, 0.7185], ["O", 0.8559, 0.1738, 0.6349], ["O", 0.6553, 0.3333, 0.9612], ["O", 0.5031, 0.5314, 0.7636], ["O", 0.6497, 0.8542, 0.9651], ["O", 0.847, 0.6568, 0.9608], ["O", 0.408, 0.5465, 0.8704], ["La", 0.3894, 0.5172, 0.9286], ["La", 0.7647, 0.7821, 0.9375], ["La", 0.157, 0.1141, 0.9301], ["O", 0.0267, 0.0099, 0.6345], ["O", 0.9099, 0.3578, 0.8943], ["O", 0.6127, 0.4938, 0.6799], ["La", 0.0585, 0.8698, 0.6668], ["La", 0.2565, 0.9161, 0.8011], ["O", 0.977, 0.9863, 0.9594], ["O", 0.1831, 0.33, 0.9597], ["O", 0.8009, 0.156, 0.9609], ["O", 0.6144, 0.5703, 0.8117], ["O", 0.29, 0.3167, 0.6784], ["Nb", 0.1836, 0.5488, 0.7128], ["O", 0.325, 0.8012, 0.9123], ["O", 0.1767, 0.8451, 0.9612], ["O", 0.5562, 0.7436, 0.9103], ["La", 0.3824, 0.6581, 0.7835], ["O", 0.7208, 0.8323, 0.8549], ["O", 0.4506, 0.8164, 0.8204], ["O", 0.8003, 0.377, 0.6864], ["O", 0.0121, 0.4713, 0.7334], ["Nb", 0.1889, 0.7112, 0.9406], ["O", 0.3035, 0.6128, 0.6292], ["La", 0.3875, 0.9181, 0.7263], ["O", 0.3537, 0.2282, 0.7434], ["O", 0.9522, 0.633, 0.8374], ["O", 0.2017, 0.727, 0.697], ["Nb", 0.1757, 0.0652, 0.7447], ["Nb", 0.0472, 0.5491, 0.8223], ["O", 0.1775, 0.5644, 0.8491], ["O", 0.0187, 0.0923, 0.7452], ["La", 0.8121, 0.4955, 0.927], ["O", 0.1682, 0.887, 0.752], ["O", 0.8733, 0.7107, 0.7807], ["O", 0.6351, 0.1853, 0.909], ["Nb", 0.8532, 0.995, 0.871], ["Nb", 0.4931, 0.2128, 0.9375], ["O", 0.8746, 0.9401, 0.6873], ["O", 0.8973, 0.6583, 0.688], ["O", 0.6709, 0.8384, 0.7789], ["O", 0.1853, 0.8227, 0.6337], ["La", 0.9852, 0.2961, 0.9363], ["O", 0.8508, 0.1825, 0.7028], ["O", 0.5385, 0.3658, 0.9123], ["O", 0.2065, 0.092, 0.7871], ["O", 0.6263, 0.8317, 0.6324], ["O", 0.2534, 0.909, 0.8513], ["O", 0.4241, 0.6094, 0.6822], ["O", 0.2244, 0.4172, 0.7327], ["O", 0.2446, 0.4034, 0.7997], ["La", 0.6735, 0.7487, 0.6695], ["O", 0.9478, 0.3714, 0.8081], ["O", 0.315, 0.6599, 0.9596], ["O", 0.0239, 0.5171, 0.9582], ["O", 0.8245, 0.6561, 0.6353], ["La", 0.9379, 0.658, 0.7381], ["O", 0.7332, 0.7117, 0.7348], ["Nb", 0.749, 0.2229, 0.8755], ["La", 0.6186, 0.5552, 0.8604], ["La", 0.0554, 0.3089, 0.7686], ["O", 0.5442, 0.5473, 0.9601], ["O", 0.4842, 0.0488, 0.961], ["La", 0.585, 0.9556, 0.9325], ["O", 0.0217, 0.9958, 0.8758], ["O", 0.5724, 0.913, 0.6922], ["O", 0.1685, 0.3249, 0.6303], ["O", 0.4927, 0.0123, 0.6331], ["O", 0.0495, 0.6532, 0.9119], ["O", 0.5998, 0.0347, 0.8621], ["O", 0.8021, 0.66, 0.8954], ["La", 0.4262, 0.7684, 0.8677], ["La", 0.0221, 0.1789, 0.6692], ["O", 0.5896, 0.1607, 0.7151], ["Nb", 0.6944, 0.6819, 0.7766], ["La", 0.3709, 0.7976, 0.6572], ["O", 0.7475, 0.4275, 0.7425], ["O", 0.6881, 0.3247, 0.8567]]}, "structure_after_r2scan": {"lattice_angstrom": [[9.567, 5.524, 0.0], [-9.567, 5.524, 0.0], [0.0, 0.0, 47.224]], "sites_fractional": [["Ga", 0.0007, 0.4979, 0.5874], ["Ga", 0.1667, 0.8284, 0.5958], ["Ga", 0.0011, 0.9952, 0.5966], ["Ga", 0.1673, 0.3299, 0.592], ["Ga", 0.3304, 0.6537, 0.592], ["Ga", 0.332, 0.164, 0.5877], ["Ga", 0.5006, 0.4994, 0.5937], ["Ga", 0.661, 0.8317, 0.595], ["Ga", 0.499, 0.9979, 0.5954], ["Ga", 0.6713, 0.3296, 0.5963], ["Ga", 0.8323, 0.6641, 0.5971], ["Ga", 0.8356, 0.1609, 0.597], ["N", 0.1672, 0.6639, 0.5795], ["N", 0.3317, 0.9967, 0.5805], ["N", 0.1641, 0.1608, 0.5794], ["N", 0.3343, 0.4918, 0.5781], ["N", 0.4932, 0.8291, 0.5802], ["N", 0.5041, 0.3309, 0.5816], ["N", 0.6682, 0.6659, 0.5814], ["N", 0.8343, 0.9959, 0.5816], ["N", 0.6694, 0.1637, 0.5818], ["N", 0.8327, 0.4987, 0.581], ["N", 0.9994, 0.8275, 0.5818], ["N", 0.9983, 0.3292, 0.5804], ["Ga", 0.1681, 0.6681, 0.5383], ["Ga", 0.3333, 0.9978, 0.5389], ["Ga", 0.1646, 0.165, 0.5383], ["Ga", 0.3339, 0.4993, 0.538], ["Ga", 0.4998, 0.8334, 0.5394], ["Ga", 0.5021, 0.3347, 0.5391], ["Ga", 0.6677, 0.6677, 0.54], ["Ga", 0.8336, 0.9993, 0.5403], ["Ga", 0.6674, 0.1661, 0.5403], ["Ga", 0.8317, 0.5007, 0.5391], ["Ga", 0.9995, 0.8326, 0.5404], ["Ga", 0.9989, 0.3309, 0.5386], ["N", 0.0, 0.5, 0.5256], ["N", 0.1667, 0.8333, 0.5256], ["N", 0.0, 0.0, 0.5256], ["N", 0.1667, 0.3333, 0.5256], ["N", 0.3333, 0.6667, 0.5256], ["N", 0.3333, 0.1667, 0.5256], ["N", 0.5, 0.5, 0.5256], ["N", 0.6667, 0.8333, 0.5256], ["N", 0.5, 0.0, 0.5256], ["N", 0.6667, 0.3333, 0.5256], ["N", 0.8333, 0.6667, 0.5256], ["N", 0.8333, 0.1667, 0.5256], ["Ga", 0.0, 0.5, 0.4841], ["Ga", 0.1667, 0.8333, 0.4841], ["Ga", 0.0, 0.0, 0.4841], ["Ga", 0.1667, 0.3333, 0.4841], ["Ga", 0.3333, 0.6667, 0.4841], ["Ga", 0.3333, 0.1667, 0.4841], ["Ga", 0.5, 0.5, 0.4841], ["Ga", 0.6667, 0.8333, 0.4841], ["Ga", 0.5, 0.0, 0.4841], ["Ga", 0.6667, 0.3333, 0.4841], ["Ga", 0.8333, 0.6667, 0.4841], ["Ga", 0.8333, 0.1667, 0.4841], ["N", 0.1667, 0.6667, 0.4706], ["N", 0.3333, 1.0, 0.4706], ["N", 0.1667, 0.1667, 0.4706], ["N", 0.3333, 0.5, 0.4706], ["N", 0.5, 0.8333, 0.4706], ["N", 0.5, 0.3333, 0.4706], ["N", 0.6667, 0.6667, 0.4706], ["N", 0.8333, 1.0, 0.4706], ["N", 0.6667, 0.1667, 0.4706], ["N", 0.8333, 0.5, 0.4706], ["N", 0.0, 0.8333, 0.4706], ["N", 1.0, 0.3333, 0.4706], ["Ga", 0.1667, 0.6667, 0.4291], ["Ga", 0.3333, 1.0, 0.4291], ["Ga", 0.1667, 0.1667, 0.4291], ["Ga", 0.3333, 0.5, 0.4291], ["Ga", 0.5, 0.8333, 0.4291], ["Ga", 0.5, 0.3333, 0.4291], ["Ga", 0.6667, 0.6667, 0.4291], ["Ga", 0.8333, 1.0, 0.4291], ["Ga", 0.6667, 0.1667, 0.4291], ["Ga", 0.8333, 0.5, 0.4291], ["Ga", 0.0, 0.8333, 0.4291], ["Ga", 1.0, 0.3333, 0.4291], ["N", 0.0, 0.5, 0.4156], ["N", 0.1667, 0.8333, 0.4156], ["N", 0.0, 0.0, 0.4156], ["N", 0.1667, 0.3333, 0.4156], ["N", 0.3333, 0.6667, 0.4156], ["N", 0.3333, 0.1667, 0.4156], ["N", 0.5, 0.5, 0.4156], ["N", 0.6667, 0.8333, 0.4156], ["N", 0.5, 0.0, 0.4156], ["N", 0.6667, 0.3333, 0.4156], ["N", 0.8333, 0.6667, 0.4156], ["N", 0.8333, 0.1667, 0.4156], ["Ga", 0.0, 0.5, 0.3742], ["Ga", 0.1667, 0.8333, 0.3742], ["Ga", 0.0, 0.0, 0.3742], ["Ga", 0.1667, 0.3333, 0.3742], ["Ga", 0.3333, 0.6667, 0.3742], ["Ga", 0.3333, 0.1667, 0.3742], ["Ga", 0.5, 0.5, 0.3742], ["Ga", 0.6667, 0.8333, 0.3742], ["Ga", 0.5, 0.0, 0.3742], ["Ga", 0.6667, 0.3333, 0.3742], ["Ga", 0.8333, 0.6667, 0.3742], ["Ga", 0.8333, 0.1667, 0.3742], ["N", 0.1667, 0.6667, 0.3606], ["N", 0.3333, 1.0, 0.3606], ["N", 0.1667, 0.1667, 0.3606], ["N", 0.3333, 0.5, 0.3606], ["N", 0.5, 0.8333, 0.3606], ["N", 0.5, 0.3333, 0.3606], ["N", 0.6667, 0.6667, 0.3606], ["N", 0.8333, 1.0, 0.3606], ["N", 0.6667, 0.1667, 0.3606], ["N", 0.8333, 0.5, 0.3606], ["N", 0.0, 0.8333, 0.3606], ["N", 1.0, 0.3333, 0.3606], ["H", 0.3333, 1.0, 0.339], ["H", 0.1667, 0.1667, 0.339], ["H", 0.3333, 0.5, 0.339], ["H", 0.5, 0.8333, 0.339], ["H", 0.6667, 0.6667, 0.339], ["H", 0.6667, 0.1667, 0.339], ["H", 0.8333, 0.5, 0.339], ["H", 0.0, 0.8333, 0.339], ["H", 1.0, 0.3333, 0.339], ["Ga", 0.0043, 0.5015, 0.9989], ["Ga", 0.1669, 0.8384, 0.0007], ["Ga", 0.9958, 0.0028, 0.9987], ["Ga", 0.172, 0.3396, 0.9993], ["Ga", 0.3358, 0.6711, 0.0002], ["Ga", 0.333, 0.1728, 1.0], ["Ga", 0.5081, 0.5086, 0.999], ["Ga", 0.6674, 0.8394, 0.002], ["Ga", 0.4989, 0.0079, 0.0008], ["Ga", 0.6648, 0.3335, 0.0013], ["Ga", 0.8364, 0.6646, 0.9993], ["Ga", 0.8277, 0.1676, 0.0008], ["N", 0.167, 0.6704, 0.0133], ["N", 0.3307, 0.0052, 0.0137], ["N", 0.1654, 0.1688, 0.0128], ["N", 0.3387, 0.5061, 0.0132], ["N", 0.4981, 0.8393, 0.0139], ["N", 0.4992, 0.3378, 0.0136], ["N", 0.6734, 0.6727, 0.0138], ["N", 0.8347, 0.005, 0.0145], ["N", 0.6638, 0.169, 0.0152], ["N", 0.8362, 0.4985, 0.0132], ["N", 0.9995, 0.8365, 0.0128], ["N", 0.0023, 0.3358, 0.0129], ["Ga", 0.1664, 0.6667, 0.0547], ["Ga", 0.333, 0.0009, 0.055], ["Ga", 0.1661, 0.1667, 0.0543], ["Ga", 0.3344, 0.5007, 0.0545], ["Ga", 0.4993, 0.8341, 0.0551], ["Ga", 0.4996, 0.3341, 0.0548], ["Ga", 0.6678, 0.6672, 0.0548], ["Ga", 0.8341, 0.0008, 0.0552], ["Ga", 0.6663, 0.1668, 0.0556], ["Ga", 0.8342, 0.4999, 0.0546], ["Ga", 0.9995, 0.8339, 0.0544], ["Ga", 0.0005, 0.3338, 0.0544], ["N", 0.0, 0.5, 0.0685], ["N", 0.1667, 0.8333, 0.0685], ["N", 0.0, 0.0, 0.0685], ["N", 0.1667, 0.3333, 0.0685], ["N", 0.3333, 0.6667, 0.0685], ["N", 0.3333, 0.1667, 0.0685], ["N", 0.5, 0.5, 0.0685], ["N", 0.6667, 0.8333, 0.0685], ["N", 0.5, 0.0, 0.0685], ["N", 0.6667, 0.3333, 0.0685], ["N", 0.8333, 0.6667, 0.0685], ["N", 0.8333, 0.1667, 0.0685], ["Ga", 0.0, 0.5, 0.11], ["Ga", 0.1667, 0.8333, 0.11], ["Ga", 0.0, 0.0, 0.11], ["Ga", 0.1667, 0.3333, 0.11], ["Ga", 0.3333, 0.6667, 0.11], ["Ga", 0.3333, 0.1667, 0.11], ["Ga", 0.5, 0.5, 0.11], ["Ga", 0.6667, 0.8333, 0.11], ["Ga", 0.5, 0.0, 0.11], ["Ga", 0.6667, 0.3333, 0.11], ["Ga", 0.8333, 0.6667, 0.11], ["Ga", 0.8333, 0.1667, 0.11], ["N", 0.1667, 0.6667, 0.1235], ["N", 0.3333, 1.0, 0.1235], ["N", 0.1667, 0.1667, 0.1235], ["N", 0.3333, 0.5, 0.1235], ["N", 0.5, 0.8333, 0.1235], ["N", 0.5, 0.3333, 0.1235], ["N", 0.6667, 0.6667, 0.1235], ["N", 0.8333, 1.0, 0.1235], ["N", 0.6667, 0.1667, 0.1235], ["N", 0.8333, 0.5, 0.1235], ["N", 0.0, 0.8333, 0.1235], ["N", 1.0, 0.3333, 0.1235], ["Ga", 0.1667, 0.6667, 0.165], ["Ga", 0.3333, 1.0, 0.165], ["Ga", 0.1667, 0.1667, 0.165], ["Ga", 0.3333, 0.5, 0.165], ["Ga", 0.5, 0.8333, 0.165], ["Ga", 0.5, 0.3333, 0.165], ["Ga", 0.6667, 0.6667, 0.165], ["Ga", 0.8333, 1.0, 0.165], ["Ga", 0.6667, 0.1667, 0.165], ["Ga", 0.8333, 0.5, 0.165], ["Ga", 0.0, 0.8333, 0.165], ["Ga", 1.0, 0.3333, 0.165], ["N", 0.0, 0.5, 0.1785], ["N", 0.1667, 0.8333, 0.1785], ["N", 0.0, 0.0, 0.1785], ["N", 0.1667, 0.3333, 0.1785], ["N", 0.3333, 0.6667, 0.1785], ["N", 0.3333, 0.1667, 0.1785], ["N", 0.5, 0.5, 0.1785], ["N", 0.6667, 0.8333, 0.1785], ["N", 0.5, 0.0, 0.1785], ["N", 0.6667, 0.3333, 0.1785], ["N", 0.8333, 0.6667, 0.1785], ["N", 0.8333, 0.1667, 0.1785], ["Ga", 0.0, 0.5, 0.22], ["Ga", 0.1667, 0.8333, 0.22], ["Ga", 0.0, 0.0, 0.22], ["Ga", 0.1667, 0.3333, 0.22], ["Ga", 0.3333, 0.6667, 0.22], ["Ga", 0.3333, 0.1667, 0.22], ["Ga", 0.5, 0.5, 0.22], ["Ga", 0.6667, 0.8333, 0.22], ["Ga", 0.5, 0.0, 0.22], ["Ga", 0.6667, 0.3333, 0.22], ["Ga", 0.8333, 0.6667, 0.22], ["Ga", 0.8333, 0.1667, 0.22], ["N", 0.1667, 0.6667, 0.2335], ["N", 0.3333, 1.0, 0.2335], ["N", 0.1667, 0.1667, 0.2335], ["N", 0.3333, 0.5, 0.2335], ["N", 0.5, 0.8333, 0.2335], ["N", 0.5, 0.3333, 0.2335], ["N", 0.6667, 0.6667, 0.2335], ["N", 0.8333, 1.0, 0.2335], ["N", 0.6667, 0.1667, 0.2335], ["N", 0.8333, 0.5, 0.2335], ["N", 0.0, 0.8333, 0.2335], ["N", 1.0, 0.3333, 0.2335], ["H", 0.3333, 1.0, 0.2551], ["H", 0.1667, 0.1667, 0.2551], ["H", 0.3333, 0.5, 0.2551], ["H", 0.5, 0.8333, 0.2551], ["H", 0.6667, 0.6667, 0.2551], ["H", 0.6667, 0.1667, 0.2551], ["H", 0.8333, 0.5, 0.2551], ["H", 0.0, 0.8333, 0.2551], ["H", 1.0, 0.3333, 0.2551], ["O", 0.469, 0.0786, 0.8135], ["O", 0.3351, 0.6567, 0.7368], ["O", 0.7863, 0.9849, 0.9087], ["La", 0.6211, 0.9961, 0.805], ["Nb", 0.3189, 0.4437, 0.6541], ["Nb", 0.7694, 0.2549, 0.7293], ["O", 0.4542, 0.892, 0.77], ["O", 0.1888, 0.9851, 0.7061], ["La", 0.4165, 0.2826, 0.7947], ["La", 0.774, 0.9366, 0.7287], ["Nb", 0.7701, 0.4846, 0.6662], ["O", 0.3805, 0.2605, 0.8445], ["O", 0.3379, 0.184, 0.9594], ["O", 0.1454, 0.6026, 0.7913], ["O", 0.1426, 0.4281, 0.6769], ["O", 0.8543, 0.1071, 0.8534], ["O", 0.3482, 0.0469, 0.9123], ["O", 0.7044, 0.347, 0.6346], ["O", 0.7929, 0.1445, 0.7584], ["La", 0.4122, 0.0802, 0.8629], ["La", 0.0055, 0.7246, 0.8703], ["O", 0.1658, 0.2285, 0.9027], ["O", 0.4833, 0.495, 0.6322], ["La", 0.6739, 0.1222, 0.6655], ["La", 0.1966, 0.305, 0.8547], ["La", 0.4439, 0.4103, 0.7183], ["O", 0.8545, 0.162, 0.6353], ["O", 0.6408, 0.3207, 0.9625], ["O", 0.506, 0.5031, 0.7636], ["O", 0.6574, 0.8489, 0.964], ["O", 0.8427, 0.6417, 0.9608], ["O", 0.3922, 0.4879, 0.8724], ["La", 0.3748, 0.4533, 0.9278], ["La", 0.7347, 0.7373, 0.9357], ["La", 0.1427, 0.0318, 0.9263], ["O", 0.0291, 0.9984, 0.6344], ["O", 0.9052, 0.3156, 0.8965], ["O", 0.6187, 0.4832, 0.6809], ["La", 0.055, 0.8511, 0.6674], ["La", 0.2565, 0.8713, 0.8002], ["O", 0.9839, 0.0032, 0.9594], ["O", 0.1841, 0.3468, 0.9605], ["O", 0.8032, 0.1696, 0.9631], ["O", 0.6131, 0.5293, 0.8122], ["O", 0.2952, 0.2965, 0.6766], ["Nb", 0.183, 0.5234, 0.712], ["O", 0.3081, 0.7598, 0.9098], ["O", 0.172, 0.8374, 0.9601], ["O", 0.5294, 0.695, 0.912], ["La", 0.3821, 0.6245, 0.7832], ["O", 0.685, 0.7781, 0.8575], ["O", 0.4381, 0.7815, 0.8208], ["O", 0.7856, 0.3523, 0.6887], ["O", 0.0112, 0.4434, 0.7323], ["Nb", 0.1806, 0.695, 0.9407], ["O", 0.2972, 0.597, 0.6289], ["La", 0.3884, 0.8899, 0.7258], ["O", 0.3509, 0.1996, 0.7435], ["O", 0.9245, 0.551, 0.8367], ["O", 0.2061, 0.7007, 0.696], ["Nb", 0.1767, 0.0309, 0.7452], ["Nb", 0.039, 0.4905, 0.8217], ["O", 0.1693, 0.5148, 0.8493], ["O", 0.0175, 0.0545, 0.7451], ["La", 0.8194, 0.4619, 0.9291], ["O", 0.1651, 0.8487, 0.7521], ["O", 0.8755, 0.6798, 0.7834], ["O", 0.636, 0.1641, 0.9132], ["Nb", 0.8195, 0.9427, 0.8725], ["Nb", 0.491, 0.1906, 0.9376], ["O", 0.8725, 0.9126, 0.6869], ["O", 0.9081, 0.6345, 0.6884], ["O", 0.6705, 0.805, 0.7822], ["O", 0.1817, 0.809, 0.6334], ["La", 0.9778, 0.2243, 0.9358], ["O", 0.8516, 0.1584, 0.7028], ["O", 0.5231, 0.3375, 0.9119], ["O", 0.2084, 0.0541, 0.7866], ["O", 0.6222, 0.8273, 0.6323], ["O", 0.2199, 0.8696, 0.8491], ["O", 0.4152, 0.5858, 0.683], ["O", 0.2233, 0.3879, 0.7313], ["O", 0.2472, 0.3634, 0.7996], ["La", 0.665, 0.7283, 0.6677], ["O", 0.9516, 0.3095, 0.8091], ["O", 0.3274, 0.6808, 0.9609], ["O", 0.0304, 0.5139, 0.9587], ["O", 0.8233, 0.6479, 0.6364], ["La", 0.9377, 0.63, 0.7398], ["O", 0.7438, 0.688, 0.7372], ["Nb", 0.7388, 0.1816, 0.8788], ["La", 0.6004, 0.4864, 0.8617], ["La", 0.0598, 0.2737, 0.7675], ["O", 0.5377, 0.5336, 0.9608], ["O", 0.4826, 0.0326, 0.9623], ["La", 0.5454, 0.9087, 0.9319], ["O", 0.9791, 0.9277, 0.8798], ["O", 0.5694, 0.8886, 0.6915], ["O", 0.1687, 0.3086, 0.6297], ["O", 0.4893, 0.0054, 0.6337], ["O", 0.0385, 0.649, 0.9124], ["O", 0.585, 0.987, 0.8699], ["O", 0.7794, 0.6009, 0.8953], ["La", 0.4168, 0.7121, 0.8681], ["La", 0.0189, 0.1601, 0.6685], ["O", 0.5906, 0.1322, 0.7177], ["Nb", 0.6962, 0.6499, 0.7784], ["La", 0.3681, 0.7834, 0.6563], ["O", 0.7522, 0.3951, 0.7473], ["O", 0.6733, 0.2776, 0.8593]]}, "definitions": "The barrier for holes is the channel's valence edge less the insulator's, and that for electrons is the insulator's conduction edge less the channel's. By our own rule, the glass's valence edge passes over one filled level for every 20 anions, which in oxides usually puts it 0.2 to 0.7 eV under the highest, and with nitrogen can put it further. Its conduction edge passes over up to as many empty levels that are spread over fewer than ten atoms.", "run_times": ["r²SCAN and HSE06 on the channel's crystal (4 atoms): 11 s on 16 vCPUs (Intel Xeon).", "melt, quench and vibrations of the glass with PET-MAD, 6 runs (95 atoms): 1,487 to 1,831 s each on 4 vCPUs (AMD EPYC, Intel Xeon).", "r²SCAN relaxation of the glass in the DFT code, 6 runs (95 atoms): 283 to 873 s each on 16 vCPUs (AMD EPYC, Intel Xeon).", "levels of the glass in the DFT code, once with HSE06 and twice with dielectric-dependent PBE0, 6 runs (95 atoms): 254 to 528 s each on 16 vCPUs (AMD EPYC, Intel Xeon).", "melt and quench of the insulator on the channel with PET-MAD, 10 runs (278 atoms): 680 to 1,361 s each on 16 vCPUs (AMD EPYC, Intel Xeon).", "r²SCAN relaxation of the stack in the DFT code, 10 runs (368 atoms): 489 to 1,665 s each on 16 vCPUs (Intel Xeon)."]}